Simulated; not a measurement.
{"formula": "MgCo2(PO4)2F2", "space_group": "P-1", "property": "relaxed structure and formation energy", "method": {"name": "r²SCAN+U (U = 2.3 eV on Co)", "program": "dft", "known_error": "On oxides and halides with a U in our tests, it missed measured formation enthalpies by 0.03 eV per atom and volumes by 1% on average. Its competing phases and elements may have used any of our builds. Put on one zero, their energies agreed within 0.13 meV per atom in nine of ten, but about one magnetic run in fifty ended in another state."}, "notes": ["A learned potential took the relaxation's first steps, and DFT finished it. No distortion of lower symmetry was looked for, except any that an order of spins or orbitals brings, so the crystal may be unstable against one.", "The hull is built from a list of measured and predicted phases of these elements, in the same method. Most of those were relaxed by a learned potential and then loosely by DFT, which in a few left the potential's cell as it was.", "The energies of the metals with a U, and of O₂, F₂ and Cl₂, each have a shift that is fitted to measured formation enthalpies.", "In our tests on fluorides of Cr and Co, the method favoured the metal's higher valence by about 0.2 eV per metal atom, which bears on the energy above the hull.", "A label such as Co1 counts that element's sites, in the structure's order.", "Its gap is called direct or indirect in the zone of the magnetic cell, which is twice as large as the crystal's primitive cell and folds its bands.", "In our tests on oxides, the gap in r²SCAN with a U missed measured ones by 0.5 eV on average, and was about as often too wide as too narrow.", "r²SCAN+U can choose the wrong magnetic order, or give one to a crystal that really has none."], "caution": "Some of these results are doubtful; see the notes after them.", "values": {"formation_energy_eV_per_atom": -2.257, "energy_above_hull_meV_per_atom": 77, "band_gap_eV": 1.19, "gap_is_direct": true, "least_direct_gap_eV": 1.19, "density_g_per_cm3": 3.58, "volume_Å3_per_atom": 11.45, "magnetic_order": "antiferromagnetic", "kind_of_order_is_decided_in_this_method": false, "net_moment_μB_per_formula_unit": 0.0, "dimensions_of_bonding": 3, "is_polar": false, "nearest_neighbours_Å": {"P–O": 1.5, "Co–O": 1.87, "Mg–F": 1.99}, "neighbours": {"Mg": "2 F at 1.99 Å and 4 O (2 at 2.02 and 2 at 2.08 Å) [MgF₂O₄ octahedron, angles 78 to 102°]", "Co1 and Co2": "4 O at 1.87 to 2.01 Å and 2 F at 2.01 to 2.05 Å [CoO₄F₂ octahedron, angles 81 to 99°]", "P": "4 O (1 at 1.50, 1 at 1.53 and 2 at 1.56 Å)", "O1 and O2": "1 P at 1.56 Å, 1 Co at 1.93 to 1.98 Å and 1 Mg at 2.02 to 2.08 Å", "O3 and O4": "1 P at 1.50 to 1.53 Å and 1 Co at 1.87 to 2.01 Å (P–O–Co 138 to 147°)", "F": "1 Mg at 1.99 Å and 2 Co at 2.01 and 2.05 Å"}, "shortest_distances_of_other_pairs_Å": {"Mg–Co": 2.66, "Co–Co": 3.68}, "lowest_mixture_of_other_formulas": [{"formula": "Co2P2O7", "space_group": "P2_1/c", "share_of_atoms": 0.733, "formation_energy_eV_per_atom": -2.133, "structure_is_from": "the Materials Project"}, {"formula": "MgF2", "space_group": "P4_2/mnm", "share_of_atoms": 0.2, "formation_energy_eV_per_atom": -3.849, "structure_is_from": "the Materials Project"}, {"formula": "O2", "share_of_atoms": 0.067}], "energy_above_that_mixture_meV_per_atom": 77}, "structure": {"cell": {"a": 5.094, "b": 5.324, "c": 7.232, "alpha": 110.72, "beta": 108.3, "gamma": 92.15}, "sites": [["Mg", "1a", 0, 0, 0], ["Co", "1c", 0, 0.5, 0], ["Co", "1f", 0.5, 0, 0.5], ["P", "2i", 0.384, 0.5895, 0.7406], ["O", "2i", 0.1777, 0.6695, 0.8643], ["O", "2i", 0.3138, 0.3112, 0.0918], ["O", "2i", 0.3326, 0.2782, 0.6393], ["O", "2i", 0.3361, 0.7322, 0.5897], ["F", "2i", 0.1468, 0.8692, 0.2336]], "relaxed_in": "r²SCAN+U (U = 2.3 eV on Co)", "before_relaxation": {"source": "a calculated one from the Materials Project", "space_group": "P-1", "cell": {"a": 5.154, "b": 5.381, "c": 7.346, "alpha": 110.99, "beta": 107.91, "gamma": 92.01}, "sites": [["Mg", "1a", 0, 0, 0], ["Co", "1c", 0, 0.5, 0], ["Co", "1f", 0.5, 0, 0.5], ["P", "2i", 0.3882, 0.5908, 0.7427], ["O", "2i", 0.1831, 0.6698, 0.8666], ["O", "2i", 0.3105, 0.3143, 0.0933], ["O", "2i", 0.3365, 0.2793, 0.639], ["O", "2i", 0.3419, 0.7356, 0.5954], ["F", "2i", 0.1445, 0.8698, 0.2328]]}}, "notes_on_the_results": {"notes": ["Through its 4 O and 2 F, Mg shares faces with 2 Co, and corners with 2 Co and 4 P. Through its 4 O and 2 F, Co1 shares faces with 2 Mg, and corners with 2 Co (Co–F–Co 130°) and 4 P. Through its 4 O and 2 F, Co2 shares corners with 2 Mg, 2 Co (Co–F–Co 130°) and 4 P. Through its 4 O, P shares corners with 2 Mg and 4 Co.", "The formation energy is relative to hcp Mg, Co's fitted energy, black P (measured enthalpies usually start from red P or else from white P, which lies higher), O₂'s fitted energy and F₂'s fitted energy.", "Learned potentials relaxed some other structures of this formula and put them higher, and DFT didn't calculate them, so one may still be lower.", "Occupations of the d shells' natural orbitals, out of 1 for each spin, with U = 2.3 eV on Co: Co1, majority 1.00 × 3, 0.99 × 2 and minority 1.00, 0.36, 0.24, 0.15, 0.11; Co2, majority 1.00 × 3, 0.99 × 2 and minority 1.00, 0.33, 0.20, 0.15, 0.12.", "The electrons with a U may settle in several states, and this is the lowest that a search found in this cell."]}, "run_times": {"relaxation_and_ground_state": ["The learned potential PET-OMat, first guess at the structure, which DFT may not use (15 atoms): 18 s on 4 vCPUs (AMD EPYC).", "r²SCAN+U single point, 24 runs (spin-polarised): from 9 s (30 atoms, 3×3×3 k-mesh, light settings) to 36 s (30 atoms, 60 k-points, light settings) on 16 vCPUs (AMD EPYC), summing to 7.9 min.", "r²SCAN+U single point (15 atoms, 120 k-points, light settings): 18 s on 4 vCPUs (AMD EPYC).", "r²SCAN+U search for the lowest filling of the orbitals, 2 runs (spin-polarised, light settings): 20 s (30 atoms, 8 k-points) and 79 s (15 atoms, 18 k-points) on 4 vCPUs (AMD EPYC).", "r²SCAN+U relaxation, 3 runs: from 17 s (15 atoms, 120 k-points, 8 steps) to 37 s (15 atoms, 120 k-points, spin-polarised, 6 steps) on 16 vCPUs (AMD EPYC), summing to 72 s.", "r²SCAN+U single point with band energies, 2 runs (30 atoms, 120 k-points, spin-polarised): 34 s (bands at 22 k-points) and 56 s (bands at 126 k-points) on 16 vCPUs (AMD EPYC).", "Together these used 3.0 vCPU-hours."]}}